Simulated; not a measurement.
{"formula": "SrPt2Zn2", "space_group": "P4/nmm", "property": "orbital make-up of the electronic states", "method": {"name": "r²SCAN, with Löwdin's projections of the states", "program": "our DFT code", "known_error": "In our tests on 61 crystals, our DFT code and VASP agreed within 0.05 eV on a centre and 1 point on a share nine times in ten, but another choice of orbitals often changes a share by 10 to 60% of itself, and typically moves a centre by 0.1 eV, or by 0.3 for an early metal's d and 0.7 for a metal's p."}, "notes": ["Our DFT code projects the states on free atoms' orbitals, made orthogonal by Löwdin's method, and our own script averages over energy, so counts and shares are approximate.", "A shell's centre is the mean energy of the middle 80% of its filled states, over all its element's atoms, and its marks are the means around their 10% and 90% points. Its count includes its share of the bonds, so a formally empty shell has one too.", "In our tests against measurement (in arXiv:1505.05245 and arXiv:2007.11150), r²SCAN put the d states of Zn and Cd 1.6 to 3.2 eV too high.", "Energies are from the Fermi level, and states are counted down to −12 eV, or −17 for Zn 3d. A shell may have gaps between its marks, so its centre is a mean and needn't be a level. Weight in a distant band can pull a mark far out, and the centre too.", "Densities of states are of both spins, and are converged to about 5%, except beside narrow peaks and in dips. Those at the Fermi level are averaged over about 0.1 eV, so beside a steep edge they take in its tail.", "The empty d shell of Sr is projected on for the shares, and not for the counts.", "The d shell of Sr is wide enough to take in part of the neighbours' states, so its weight at the Fermi level can be too high.", "These states are calculated without spin–orbit coupling, which would split Pt 5d."], "caution": "Some of these results are doubtful; see the notes after them.", "values": {"filled_shells": {"Pt 5d": {"electrons_per_atom": 9.4, "centre_eV": -3.11, "lower_mark_eV": -5.1, "upper_mark_eV": -2.0}, "Zn 3d": {"electrons_per_atom": 10.0, "centre_eV": -7.29, "lower_mark_eV": -7.5, "upper_mark_eV": -6.7}}, "states_at_the_fermi_level_per_eV_per_atom": 0.31, "mean_states_per_eV_per_atom_in_ranges_from_the_fermi_level": {"−1.5 to 0 eV": 0.31, "−0.3 to 0 eV": 0.23, "0 to 0.3 eV": 0.31, "0 to 1.5 eV": 0.44}, "shares_at_the_fermi_level_percent": {"Sr 4d": 21, "Pt 5d": 20, "Zn 3d": 1, "the rest": 59}, "states_at_the_fermi_level_per_eV_per_atom_of_its_element": {"Sr 4d": 0.32, "Pt 5d": 0.15, "Zn 3d": 0.007}}, "structure": {"origin_choice": 2, "cell": {"a": 4.287, "c": 10.542}, "sites": [["Sr", "2c", 0.25, 0.25, 0.2444], ["Pt", "2a", 0.75, 0.25, 0], ["Pt", "2c", 0.25, 0.25, 0.6315], ["Zn", "2b", 0.75, 0.25, 0.5], ["Zn", "2c", 0.25, 0.25, 0.8704]], "relaxed_in": "r²SCAN", "starting_structure": "a calculated one from the Alexandria database"}, "ground_state": {"method": "r²SCAN", "program": "our DFT code", "energy_above_hull_meV_per_atom": 1, "magnetic_order": "none"}, "notes_on_the_results": {"notes": ["Within 1.5 eV of the Fermi level the density of states, per eV and atom and averaged over about 0.1 eV, is highest (0.55) at +1.40 eV. Within 1.5 eV of the Fermi level it is lowest (0.19) at −0.25 eV.", "The rest of the states lies in shells that aren't named, such as most elements' outer s, or in no orbital, as between the atoms. At the Fermi level it is so large that the named shells are a poor description. Most metals' empty p shells aren't projected on, so their neighbours' counts and shares take in part of that weight.", "The remaining notes are on the crystal's structure and ground state.", "Spin–orbit coupling takes the ground state's density of states at the Fermi level from 0.31 to 0.23 per eV per atom."]}, "run_times": {"this_property": ["Our DFT code, r²SCAN single point with density of states, 2 runs (10 atoms, 256 k-points, 1,575-point k-mesh for the density of states): 17 to 20 s each on 16 vCPUs.", "Of these, the runs added for the analysis of the shells (methods run: r²SCAN) used 4.5 vCPU-minutes.", "Of these, the runs added for the analysis of the Fermi level (methods run: r²SCAN) used 5.3 vCPU-minutes.", "A calculation may also rest on runs that weren't added for it."]}}